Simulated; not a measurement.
{"reaction": "CrO2I2 → CrO2I + I", "what": "Loss of I from diiododioxochromium as a radical, in the gas", "about": "Each species is calculated as one uncharged molecule in vacuum, in its lowest form found, whatever its form in a real solid, liquid or vapour. Molecules are chosen to fill series, and some have never been made.", "series": ["Loss of I from MO2I2 as a radical, in the gas", "Loss of X from CrO2X2 as a radical, in the gas"], "method": {"program": "The DFT code, in Gaussian basis sets, with all electrons and scalar relativity (X2C).", "structures": "Shapes, conformers and spins were searched with the learned potential OrbMol-v2. The lowest few of each spin were then relaxed in PBE0-D3(BJ), which also gave the harmonic vibrations. That used x2c-TZVPPall on C and H, and the energies' basis on other atoms.", "energies": "Single points on those structures, each with a search for lower electronic states, in x2c-TZVPPall (quadruple zeta from K on) with added diffuse functions, and with no counterpoise correction. Open shells are unrestricted, and so is a singlet where that lowers it. Each species has the spin that is lowest in ωB97M-V, which is the main method. ωB97M(2) is a double hybrid. Its second-order term can fail badly for a partly filled d shell, above all in the first row.", "CCSD(T)": "On restricted Hartree–Fock orbitals, in x2c-TZVPPall, plus MP2's change on going to x2c-QZVPPall with added diffuse functions. Hf to Hg instead have cc-pwCVTZ-PP and cc-pwCVQZ-PP, with core potentials. The valence is correlated, with any shells just under it, and the rest is frozen. It isn't extrapolated to a complete basis.", "thermal_terms": "An ideal gas at 1 bar, of rigid rotors with PBE0-D3(BJ)'s unscaled harmonic vibrations. The entropy of modes under about 100 cm⁻¹ is damped by Grimme's formula. Only one conformer counts, so entropies and free energies of floppy molecules are rough. All the methods share these terms, and the spin–orbit shift.", "charges_and_bond_orders": "Intrinsic charges and spin populations come from the DFT code's own form of intrinsic atomic orbitals, and bond orders are Wiberg–Mayer indices in similar orbitals.", "spin_orbit_coupling": "Its shift is that of self-consistent two-component PBE0, in a triple-zeta basis with spin–orbit core potentials on heavy atoms. A light degenerate radical has its first-order lowering instead, and a free F, Cl or Br atom has its hydride's shift plus that lowering (an atom's from the DFT code's built-in PBE atom)."}, "check_against_measurements": "On 30 measured transition metals' bond enthalpies (nearly all to F, Cl or methyl, and none of them to Zr or Hf), ωB97M-V is off by a mean of 18 kJ/mol (4.8%), and passes the marks that were set beforehand. Its changes between like molecules are 23% off, and 47 of the 49 clear ones have the right sign. The other methods' mean errors are PBE0-D3(BJ) 3.7%, r²SCAN-D4 6.2%, ωB97M(2) 5.3%, CCSD(T) 3.8% on 25. CCSD(T)'s leaves out 1 case with a free Cu atom or opposed spins, withheld by a rule made after this check showed that such values can be far off.", "check_of_the_search": "Of 139 random reactions that were searched again, with 2.5 times the effort and other random starts, 0 of 263 species and 2 of 32 saddles came out over 4 kJ/mol lower. The largest fall in a barrier was 41 kJ/mol (13%). The reaction enthalpies moved by a mean of 0.1 kJ/mol (0.04%). That leaves out 1 whose repeat hadn't ended.", "doubts": ["Some of these results are doubtful; see the notes after them."], "products_less_reactants": {"enthalpy_at_298_K_kJ_per_mol": {"ωB97M-V": 138.1, "PBE0-D3(BJ)": 169.2, "r²SCAN-D4": 210.2, "ωB97M(2)": 247.6, "CCSD(T)": 183.0}, "agreement": "The 5 values agree on its sign. They span 109 kJ/mol, or 79% of ωB97M-V's.", "its_parts_kJ_per_mol": {"ωB97M-V electronic energy": 170.2, "spin–orbit shift": -29.0, "PBE0-D3(BJ) zero-point energy": -5.8, "heating to 298 K": 2.7}, "PBE0-D3(BJ)_entropy_at_298_K_J_per_mol_K": 147, "ωB97M-V_Gibbs_energy_at_1_bar_kJ_per_mol": {"298 K": 94, "500 K": 65, "700 K": 36}, "D3(BJ)_dispersion's_part_of_PBE0's_value_kJ_per_mol": 10.7}, "the_broken_bond_in_PBE0-D3(BJ)": {"ligand": "I", "distances_Å": {"Cr–I": 2.46}, "bond_order": 0.94, "relaxed_force_constant_N_per_m": 188, "ligand's_intrinsic_charge_e": -0.17, "ligand's_Bader_charge_e": -0.26, "electronic_energy_to_part_the_unrelaxed_fragments_kJ_per_mol": 217, "their_relaxation_afterwards_kJ_per_mol": {"the rest": -16, "the ligand": 0}}, "ceilings_on_the_rate": {"method": "A rough ceiling, as no path was searched: the equilibrium constant, times the rate at which the two products would rejoin if every collision of hard spheres 5 Å across did so, and at most kT/h. A barrier to rejoining, a change of spin or the need to line up makes the real rate lower, perhaps by powers of ten. It's the forward rate alone, in the high-pressure limit, so a small molecule at a reactor's pressure can be far slower, and a surface far faster. The rates aren't checked against measurements, and an error of 10 kJ/mol changes one 8-fold at 300 °C. The methods share their entropies, whose error can be tenfold too, and isn't in the spread.", "200 °C": {"log10_of_the_rate_per_s": {"ωB97M-V": 2.0, "PBE0-D3(BJ)": -1.4, "r²SCAN-D4": -5.9, "ωB97M(2)": -10.1, "CCSD(T)": -2.9}, "spread_across_methods_in_powers_of_ten": 12.1, "in_ωB97M-V": {"set_by": "the products' parting", "ΔH_kJ_per_mol": 138, "log10_of_the_prefactor_of_exp(−ΔH/RT)_per_s": 17.3}}, "300 °C": {"log10_of_the_rate_per_s": {"ωB97M-V": 4.6, "PBE0-D3(BJ)": 1.8, "r²SCAN-D4": -1.9, "ωB97M(2)": -5.3, "CCSD(T)": 0.5}, "spread_across_methods_in_powers_of_ten": 10.0, "in_ωB97M-V": {"set_by": "the products' parting", "ΔH_kJ_per_mol": 138, "log10_of_the_prefactor_of_exp(−ΔH/RT)_per_s": 17.2}}, "400 °C": {"log10_of_the_rate_per_s": {"ωB97M-V": 6.5, "PBE0-D3(BJ)": 4.0, "r²SCAN-D4": 0.9, "ωB97M(2)": -2.0, "CCSD(T)": 3.0}, "spread_across_methods_in_powers_of_ten": 8.5, "in_ωB97M-V": {"set_by": "the products' parting", "ΔH_kJ_per_mol": 137, "log10_of_the_prefactor_of_exp(−ΔH/RT)_per_s": 17.1}}}, "species": [{"species": "CrO2I2", "name": "diiododioxochromium", "formula": "CrI2O2", "spin": "singlet", "starts_relaxed": {"by the learned potential": 16, "by DFT, until clearly higher": 3}, "in_PBE0-D3(BJ)": {"bonds_to_the_centre": [{"ligand": "O", "count": 2, "distances_Å": {"Cr–O": 1.539}, "bond_order": 1.87, "relaxed_force_constant_N_per_m": 890, "ligand's_intrinsic_charge_e": -0.4}, {"ligand": "I", "count": 2, "distances_Å": {"Cr–I": 2.459}, "bond_order": 0.94, "relaxed_force_constant_N_per_m": 189, "ligand's_intrinsic_charge_e": -0.17}], "angles_degrees": {"I–Cr–I": [112], "I–Cr–O": [109], "O–Cr–O": [110]}, "centre's_charge_e": {"intrinsic": 1.14, "Bader": 1.76}, "dipole_moment_D": 1.58, "highest_filled_level_eV": -8.12, "orbital_gap_eV": 3.33, "zero_point_energy_kJ_per_mol": 23.5, "entropy_at_298_K_J_per_mol_K": 364, "strongest_harmonic_infrared_bands_[cm⁻¹,km/mol]": [[202, 1], [228, 2], [373, 81], [1123, 254]], "atoms_Å": "Cr 0.000 0.000 0.000; O -0.008 -1.365 -0.712; O -1.436 0.438 0.340; I 0.995 1.669 -1.508; I 1.278 -0.210 2.091"}}, {"species": "CrO2I", "name": "iododioxochromium", "formula": "CrIO2", "spin": "doublet", "⟨S²⟩_in_ωB97M-V": 0.802, "starts_relaxed": {"by the learned potential": 16, "by DFT, until clearly higher": 5}, "in_PBE0-D3(BJ)": {"bonds_to_the_centre": [{"ligand": "O", "count": 2, "distances_Å": {"Cr–O": 1.557}, "bond_order": 1.85, "relaxed_force_constant_N_per_m": 777, "ligand's_intrinsic_charge_e": -0.49}, {"ligand": "I", "count": 1, "distances_Å": {"Cr–I": 2.466}, "bond_order": 0.93, "relaxed_force_constant_N_per_m": 187, "ligand's_intrinsic_charge_e": -0.3}], "angles_degrees": {"I–Cr–O": [121], "O–Cr–O": [117]}, "centre's_charge_e": {"intrinsic": 1.28, "Bader": 1.79}, "centre's_intrinsic_spin_population": 1.4, "dipole_moment_D": 1.82, "highest_filled_level_eV": -8.44, "orbital_gap_eV": 3.46, "zero_point_energy_kJ_per_mol": 17.7, "entropy_at_298_K_J_per_mol_K": 330, "strongest_harmonic_infrared_bands_[cm⁻¹,km/mol]": [[230, 10], [412, 6], [1055, 115], [1064, 212]], "atoms_Å": "Cr 0.000 0.000 0.000; O -0.344 0.797 -1.293; O -1.102 -0.062 1.098; I 2.334 -0.601 0.524"}}, {"species": "I", "name": "iodine atom", "formula": "I", "smiles": "[I]", "spin": "doublet", "⟨S²⟩_in_ωB97M-V": 0.753}], "notes_on_the_results": {"doubts": ["ωB97M-V's reaction energy is 45 kJ/mol below CCSD(T)'s 215 (both electronic), so the main value is unsure.", "The reaction energy by ωB97M(2) lies 37 kJ/mol outside the range of ωB97M-V, PBE0-D3(BJ) and r²SCAN-D4. Either side may be wrong, as where one determinant describes a species badly.", "CCSD(T) is unsure for CrO2I, whose T1 diagnostic is 0.041."]}, "run_times": ["search over shapes, conformers and spins, with the learned potential OrbMol-v2, 2 runs (4 to 5 atoms): 17 s each on 4 vCPUs (AMD EPYC, Intel Xeon).", "PBE0-D3(BJ) relaxations and vibrations, in the DFT code, 3 runs (1 to 5 atoms): 6 to 988 s each on 4 vCPUs (AMD EPYC).", "single points in four functionals, with PBE0's charges and bond orders, in the DFT code, 3 runs (1 to 5 atoms): 7 to 279 s each on 4 vCPUs (AMD EPYC).", "PBE0 single points without and with spin–orbit coupling, in the DFT code, 3 runs (1 to 5 atoms): 4 to 64 s each on 4 vCPUs (AMD EPYC).", "CCSD(T) in a triple-zeta basis, and MP2 in a quadruple-zeta one, in the DFT code (5 atoms): 146 s on 16 vCPUs (AMD EPYC).", "CCSD(T) in a triple-zeta basis, and MP2 in a quadruple-zeta one, in the DFT code (4 atoms): 596 s on 8 vCPUs (AMD EPYC).", "CCSD(T) in a triple-zeta basis, and MP2 in a quadruple-zeta one, in the DFT code (1 atoms): 5 s on 4 vCPUs (AMD EPYC).", "PBE0-D3(BJ) single points of the two unrelaxed fragments, in the DFT code (4 atoms): 21 s on 4 vCPUs (AMD EPYC)."]}